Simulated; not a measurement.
{"step": "ScBr3* + H* → ScBr2* + HBr*", "face": "Al₃Sc(111)", "about": "Part of a network of reactions for the thermal atomic layer deposition of Al3Sc on itself. The slab was cut from the crystal at rev-vdW-DF2's lattice (a = 4.094 Å), and is 7.3 Å thick, with its lowest 50% of atoms held and Al and Sc outermost. In rev-vdW-DF2 it had the lowest surface energy of 9 endings of 5 low-index faces that aren't polar, each in its smallest cell, at chemical potentials midway between those of the film's equilibria with its two neighbouring solids. In rev-vdW-DF2's tests of this slab with Cl, CO and an adatom, a finer k-mesh than the energies' moved an energy of adsorption by up to 0.03 eV (2.3%), a wider cell (where the site was the same) by 0.04 eV (2.8%), and more held layers by 0.11 eV (7.6%), where the percentages are of those energies' mean size.", "method": "Plane-wave PAW DFT in our DFT code. rev-vdW-DF2 made the structures and vibrations, from starts that learned potentials proposed, and r²SCAN+rVV10, optB88-vdW and RPBE are single points on those structures. optB88-vdW is close kin to rev-vdW-DF2, so their agreement shows little, and RPBE has no dispersion, so it binds large fragments too weakly. A star marks what is adsorbed. Each fragment is alone in its cell on a clean face, where a film that grows is crowded and rough. Energies are electronic, with no zero-point energy unless they say so. The slab is Al48Sc16, with its lowest 32 atoms held, in a cell of 1.16 nm² by 22.5 Å, with a dipole correction. Its k-mesh is 2×2 shifted for structures and 3×3 shifted for energies, which are extrapolated from a Gaussian smearing of 0.2 eV. Each energy had a search for lower electronic states. rev-vdW-DF2's also tested for a magnet, and the other methods have spin only where it found one. Wavenumbers are with the slab held still, so by the reduced mass the stretch of a bond to one of its atoms is too low, by up to about half where that atom is much the lighter. Reactants and products are each at their lowest found, and apart, from runs that aren't among those timed here. For a metal complex that any cycle doses, a whole silane, H2, O2, O3 and N2O, that is only among the forms in which it lands from the gas. Atoms count as bonded within 1.22 times the sum of their covalent radii plus 0.1 Å, and hollows of different stacking aren't told apart.", "search": "The learned potential PET-MAD began 36 scans and 80 guesses with the bonds half made, and refined the lowest. DFT tried 1 of the lowest paths, and a lower one may exist. Moves between sites and conformers are taken to be faster than the step. One calculator jumped between all these structures, which is the likely cause of any warning on its trajectory's energy.", "known_errors": ["Against 15 barriers of small molecules on Ru, Rh, Ir and NiAl, derived from measurements (three are those of functionals that match molecular beams, one of them RPBE), the mean absolute error was 0.41 eV (46% of the mean size) in rev-vdW-DF2, 0.50 (55%) in r²SCAN+rVV10, 0.35 (39%) in optB88-vdW and 0.16 (18%) in RPBE. On average rev-vdW-DF2 put the 7 from the gas 0.56 eV (77%) too low, the 5 splittings on the surface 0.29 eV (31%) too low and the 3 recombinations 0.28 eV (22%) too high. In rev-vdW-DF2, 29 differences between them of over 0.2 eV (0.87 on average) were 58% off, and 86% had the right sign. So rev-vdW-DF2 missed our pass mark (0.2 eV and 25%, with differences under 50% off and 85% right in sign). RPBE met it. Trends between faces are barely tested. No measured case had a halogen, a precursor or a large ligand, or was on Mo or a silicide.", "In all 26 whole reactions that were checked against tabulated enthalpies (of metal halides, carbonyls and RuO₄), all four methods put the way from the gaseous precursor to the film too far uphill, by a mean 1.6 to 1.9 eV a molecule (47% to 57% of the mean size). Their spread doesn't show this error, and how it's shared among the steps is unknown.", "A random 162 steps were searched again on PET-MAD alone, about three times as hard and from another seed. In rev-vdW-DF2 its top was over 0.1 eV lower (about 14% of a typical barrier) in 24, and that much higher in 11. Only 10 of the lower ones were converged saddles that lead to the products, and those were at most 0.5 eV lower.", "As a test of the program alone, VASP made r²SCAN+rVV10 single points on the same structures for 1099 steps of smaller fragments without spin. Its barriers differed from our DFT code's by a mean 0.004 eV (0.6% of their mean size), and by at most 0.03."], "outcome": "On the lowest proposed path DFT found no saddle, and its products relaxed straight back to the reactants. The path may rise further, so the barrier is a lower bound for it. The top is no stationary point: DFT relaxed it with its reacting coordinates held where PET-MAD's path was highest, and with springs on any other bond within the adsorbate that was about to part.", "top_above_the_reactants_eV": {"rev-vdW-DF2": 2.44, "r²SCAN+rVV10": 2.59, "optB88-vdW": 2.52, "RPBE": 2.27, "range": "0.32 eV, 13% of their mean size (0.15 eV without RPBE)"}, "reaction_energy_eV": {"rev-vdW-DF2": 2.55, "r²SCAN+rVV10": 2.7, "optB88-vdW": 2.63, "RPBE": 2.36, "range": "0.34 eV, 13% of their mean size (0.15 eV without RPBE)", "signs": "agree"}, "rates": {"about": "By transition-state theory, at kT/h over the highest in free energy of the top and the two sides, with no tunnelling, diffusion or count of equivalent paths. Where two fragments meet, a constant is per site, and is to be multiplied by both coverages. The adsorbate's atoms vibrate harmonically on a rigid slab, with imaginary modes and those under 50 cm⁻¹ raised to that, which understates the entropy of what is loosely bound.", "°C": [200, 300, 400], "forward": {"rev-vdW-DF2_zero_point_change_to_the_top_eV": -0.06, "rev-vdW-DF2_prefactor_over_the_top_at_300_°C_per_s": "7.5e+13", "log10_rate_constant_per_s": {"rev-vdW-DF2": [-13.0, -8.1, -4.7], "r²SCAN+rVV10": [-14.6, -9.4, -5.8], "optB88-vdW": [-13.9, -8.8, -5.3], "RPBE": [-11.0, -6.4, -3.2], "range": [3.6, 3.0, 2.6], "range_without_RPBE": [1.6, 1.3, 1.1]}}, "backward": "In every method its free energy only falls, so it's at the theory's ceiling of kT/h, about 1e13 per s."}, "in_rev-vdW-DF2": {"apart": {"ScBr3*": "Sc to 3 Al; Br to 1 Sc (×3)", "H*": "H to 2 Al and 1 Sc", "ScBr2*": "Sc to 3 Al and 2 Sc; Br to 1 Sc (×2)", "HBr*": "Br to 1 Sc"}, "along_the_path": {"before": {"eV_against_the_top_on_the_structures_mesh": -2.19, "parting_Sc1–Br4_Å": 2.61, "forming_Br4–H5_Å": 3.18, "bonded": "Sc to 3 Al; Br to 1 Sc (×3); H to 2 Al and 1 Sc"}, "top": {"eV_against_the_top_on_the_structures_mesh": 0.0, "parting_Sc1–Br4_Å": 4.64, "forming_Br4–H5_Å": 1.52, "bonded": "Sc to 3 Al and 2 Sc; Br to 1 Sc (×3)"}}, "at_the_top": {"bonds_to_the_slab_Å": {"Sc1–Al(s)": [2.69, 2.94, 2.94], "Sc1–Sc(s)": [3.66, 3.66], "Br2–Sc(s)": [2.82], "Br3–Sc(s)": [2.82], "Br4–Sc(s)": [2.96]}, "own_bonds_Å": {"Sc1–Br2": 2.58, "Sc1–Br3": 2.58, "Br4–H5": 1.52}, "bader_charge_e": -0.34, "bader_charges_e": {"Sc1": 1.42, "Br2": -0.69, "Br3": -0.69, "Br4": -0.33, "H5": -0.04}, "work_function_eV": {"clean": 4.43, "with_it": 4.46}, "d_band_centre_of_the_bonded_atoms_when_clean_eV": 1.95, "largest_move_of_a_slab_atom_Å": 0.33, "wavenumbers_cm-1": "399i 24i 32 36 36 53 54 81 89 92 177 241 259 390 1468", "structure_Å": "Sc1 0.00 0.00 2.05; Br2 -0.30 -2.46 2.80; Br3 1.98 1.48 2.79; Br4 -3.92 2.36 2.87; H5 -4.22 3.27 1.69; Sc(s) -0.41 -3.03 0.04; Sc(s) 2.41 1.87 0.03; Al(s) -0.47 1.93 -0.12; Al(s) 1.09 -0.63 -0.32; Al(s) -1.91 -0.56 -0.12; Sc(s) -3.35 1.94 -0.01"}}, "notes": ["In rev-vdW-DF2, r²SCAN+rVV10, optB88-vdW, RPBE the top lies below the reactants or the products, so the barrier is only the rise to the higher of those."], "run_times": ["a search for a fragment's poses with the learned potential PET-MAD (68 atoms): 714 s on 16 vCPUs (AMD EPYC).", "a search for a step's saddles with the learned potential PET-MAD (69 atoms): 980 s on 16 vCPUs (AMD EPYC).", "rev-vdW-DF2 search for a saddle and its ends in our DFT code, with the learned potential PET-MAD choosing the steps (69 atoms): 427 s on 16 vCPUs (AMD EPYC).", "rev-vdW-DF2 relaxation of a slab in our DFT code (64 atoms): 17 s on 16 vCPUs (AMD EPYC).", "rev-vdW-DF2 single point on a slab in our DFT code, with a search for lower electronic states, 3 runs (64 to 69 atoms): 12 to 121 s each on 16 vCPUs (AMD EPYC).", "r²SCAN+rVV10 single point on a slab in our DFT code, with a search for lower electronic states, 2 runs (64 to 69 atoms): 58 to 69 s each on 16 vCPUs (AMD EPYC).", "optB88-vdW single point on a slab in our DFT code, with a search for lower electronic states, 2 runs (64 to 69 atoms): 29 to 44 s each on 16 vCPUs (AMD EPYC).", "RPBE single point on a slab in our DFT code, with a search for lower electronic states, 2 runs (64 to 69 atoms): 23 to 25 s each on 16 vCPUs (AMD EPYC, Intel Xeon).", "rev-vdW-DF2 force constants of an adsorbate by finite differences in our DFT code (69 atoms): 275 s on 16 vCPUs (AMD EPYC)."]}